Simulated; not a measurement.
{"guest": "S", "face": "Al₃Sc(111)", "about": "S on the face and between the atoms under it. That bears on whether it gathers at the face of a growing film of Al3Sc, or is buried in it. The face was cut from the crystal with a = 4.09 Å, with Al and Sc outermost.", "coverage": "1 S atom in the cell, or 1.1 on each nm²", "method": "Plane-wave PAW DFT in VASP 6.6.1, with its usual datasets at 450 eV. rev-vdW-DF2 made the structures, from the proposals of the learned potential PET-MAD. RPBE, BEEF-vdW and r²SCAN+rVV10 are single points on those, with all lengths scaled to each one's own lattice. The face is an ideal one, in a small cell with no other defect, and energies are electronic unless they say otherwise. The slab is Al54Sc18, 12.0 Å thick with its lowest 24 atoms held, in a cell of 0.87 nm² by 25.3 Å. Its k-mesh is 2×2 shifted for structures and 4×4 shifted for energies, which are extrapolated from a Gaussian smearing of 0.2 eV, and have a dipole correction. The slab's runs have no spin, and each state was tested for a magnet from one start in rev-vdW-DF2. Against rev-vdW-DF2's, lengths are +1.1% in RPBE, +0.1% in BEEF-vdW, -0.3% in r²SCAN+rVV10. A depth is measured from the surface that a ball of radius 4 Å traces as it rolls over the film's nuclei. An atom is on the face where that is negative, shallow down to 2.15 Å, and deep from there to 4.3 Å.", "search": "PET-MAD relaxed 113 starts of the atom, on the face and under it, and found 9 minima that leave the other atoms on their sites. DFT relaxed the lowest few of each zone, and also started in up to three shallow holes where PET-MAD has no minimum. A zone's state is the lowest that ended there. Any structure in which whole planes of the film had slid was set aside, even if lower, since these values are for the unfaulted film. PET-MAD then tried 0 bands between near minima, and 0 pushes of the atom. A top is the highest saddle that DFT converged on the lowest route that was found between two states, and was followed down on both sides. A route may begin at any site on the face whose depth is less than −0.8 Å, since moves along the face are taken to be easier. A lower state or route may exist, and a hop this near the face needn't have the bulk's barrier. Last, as a test, each buried state with a film atom over 0.6 Å off its clean site was shaken at random, by about 0.08 Å an atom, and relaxed again. One such shake can miss an unstable state.", "known_errors": ["Our check against measurements, mostly quoted ones, had only lone atoms in pure metals, with no halogen and only two on a lattice site. It added the interstitials' zero-point energies. For the deepest H's energy against the enthalpy of solution in the bulk, in 14 cases (H), rev-vdW-DF2 was off by a mean 0.11 eV (24% of their mean size), and by 21% in the changes between them, which met our mark. The first figure is 42% in RPBE, 52% in BEEF-vdW and 23% in r²SCAN+rVV10. For the face's state against the deepest, beside the enthalpy of segregation, in 15 cases (C, S, Si and H), rev-vdW-DF2 was off by a mean 0.29 eV (23% of their mean size), and by 56% in the changes between them, which missed our mark. The first figure is 25% in RPBE, 25% in BEEF-vdW and 30% in r²SCAN+rVV10. Those on a lattice site were off by 0.70 eV (50%) and 0.75 eV (79%), against measurements that we had marked beforehand as weak.", "For the barriers against measured ones, most of which are of diffusion in the bulk and were set beside the inner hop's, in 15 cases (C, H, N and O), rev-vdW-DF2 was off by a mean 0.24 eV (18% of their mean size), and by 34% in the changes between them, which missed our mark. The first figure is 17% in RPBE, 19% in BEEF-vdW and 19% in r²SCAN+rVV10.", "In random samples, the differences between a case's states and tops moved by a mean 0.01 eV (1% of their mean size) and at most 0.10 eV, in 174 cases, with two more k-points each way in rev-vdW-DF2. Lone atoms' formation energies then moved by a mean 0.01 eV (1% of their mean size) and at most 0.14 eV, in 171 cases. The Bader charges' grid wasn't tested.", "Our DFT code, a second code with its own datasets, differed on the energies between states and tops by a mean 0.02 eV (1% of their mean size) and at most 0.14 eV, in 122 cases, and in r²SCAN+rVV10 by a mean 0.02 eV (1% of their mean size) and at most 0.15 eV, in 122 cases. It didn't repeat the formation energies.", "On lattice sites, a larger slab moved those differences in rev-vdW-DF2 by a mean 0.11 eV (13% of their mean size) and at most 0.53 eV, in 18 cases, and the formation energies by a mean 0.09 eV (5% of their mean size) and at most 0.59 eV, in 20 cases.", "Between the atoms, a larger slab moved those differences in rev-vdW-DF2 by a mean 0.08 eV (4% of their mean size) and at most 0.37 eV, in 9 cases, and the formation energies by a mean 0.05 eV (4% of their mean size) and at most 0.20 eV, in 9 cases.", "With three times the starts, on the same potential, 1 of 119 states and 1 of 15 tops were new or over 0.05 eV lower."], "states": {"on the face": {"formation_energy_eV": {"from": "H2S less H2, in the gas", "rev-vdW-DF2": -2.23, "RPBE": -1.8, "BEEF-vdW": -2.13, "r²SCAN+rVV10": -2.28, "range": "0.48 eV, 23% of their mean size", "signs": "agree"}, "in_rev-vdW-DF2": {"depth_Å": -2.0, "height_over_the_clean_face's_outermost_atoms_Å": 1.55, "nearest_neighbours_Å": {"Al": [2.35, 2.35], "Sc": [2.47]}, "bader_charge_e": -1.41, "largest_move_of_a_film_atom_Å": 0.12, "strain_energy_of_the_film_without_its_guests_on_the_structures_mesh_eV": 0.14, "wavenumbers_cm-1": "194 199 295", "it_and_its_neighbours_Å": "S 0.00 0.00 1.55; Al 1.72 -0.09 -0.04; Al -0.94 1.45 -0.04; Sc -0.89 -1.55 -0.15"}}, "shallow": {"formation_energy_eV": {"from": "H2S less H2, in the gas", "rev-vdW-DF2": 0.16, "RPBE": 0.88, "BEEF-vdW": 0.63, "r²SCAN+rVV10": 0.58, "range": "0.72 eV, 128% of their mean size", "signs": "agree"}, "energy_over_that_on_the_face_eV": {"rev-vdW-DF2": 2.4, "RPBE": 2.68, "BEEF-vdW": 2.76, "r²SCAN+rVV10": 2.86, "range": "0.46 eV, 17% of their mean size", "signs": "agree"}, "in_rev-vdW-DF2": {"depth_Å": 1.11, "height_over_the_clean_face's_outermost_atoms_Å": -1.02, "nearest_neighbours_Å": {"Sc": [2.34, 2.35], "Al": [2.4, 2.45, 2.48, 2.51]}, "bader_charge_e": -1.96, "largest_move_of_a_film_atom_Å": 0.83, "strain_energy_of_the_film_without_its_guests_on_the_structures_mesh_eV": 1.48, "wavenumbers_cm-1": "178 232 400", "it_and_its_neighbours_Å": "S 0.00 0.00 -1.02; Sc 2.06 0.06 0.09; Sc -1.59 0.08 -2.75; Al 1.10 -1.45 -2.58; Al 1.07 1.59 -2.54; Al -0.56 -1.64 0.75; Al -0.55 1.75 0.69"}}, "deep": {"formation_energy_eV": {"from": "H2S less H2, in the gas", "rev-vdW-DF2": 1.17, "RPBE": 1.8, "BEEF-vdW": 1.63, "r²SCAN+rVV10": 1.62, "range": "0.63 eV, 41% of their mean size", "signs": "agree"}, "energy_over_that_on_the_face_eV": {"rev-vdW-DF2": 3.4, "RPBE": 3.6, "BEEF-vdW": 3.77, "r²SCAN+rVV10": 3.91, "range": "0.51 eV, 14% of their mean size", "signs": "agree"}, "in_rev-vdW-DF2": {"depth_Å": 3.52, "height_over_the_clean_face's_outermost_atoms_Å": -3.52, "nearest_neighbours_Å": {"Al": [2.32, 2.32, 2.43, 2.43], "Sc": [2.46, 2.54]}, "bader_charge_e": -2.03, "largest_move_of_a_film_atom_Å": 1.16, "strain_energy_of_the_film_without_its_guests_on_the_structures_mesh_eV": 2.25, "wavenumbers_cm-1": "225 242 327", "it_and_its_neighbours_Å": "S 0.00 0.00 -3.52; Al 1.14 1.25 -5.11; Al -1.67 -0.38 -5.09; Al 1.98 -0.49 -2.21; Al -0.57 -1.97 -2.21; Sc -0.63 1.12 -1.43; Sc 1.07 -1.86 -4.87"}}}, "barriers": {"rates": "By transition-state theory for one atom, at kT/h over the highest in free energy of the top and the two states, with no tunnelling or count of equivalent paths. Only that atom vibrates, harmonically and as in rev-vdW-DF2, with modes under 50 cm⁻¹ raised to that. At a top it has the two modes across its own motion.", "°C": [200, 300, 400], "from the face to the shallow state": "rev-vdW-DF2's band along the straight way found no saddle, so any is too slight for it to resolve. The barrier is then about the rise from the lower state to the higher, and the way back is nearly free.", "from the shallow state to the deep state": {"route": "PET-MAD had no route, so DFT searched from the straight line between the two states.", "inward": {"no_single_barrier_or_rate": "Before its top, the route passes a minimum 0.48 eV under this state, at a depth of 2.1 Å, in rev-vdW-DF2 on the structures' mesh. That minimum would hold the atom, and the top's height wouldn't give the time that this way takes.", "top_over_this_state_eV": {"rev-vdW-DF2": 1.24, "RPBE": 1.14, "BEEF-vdW": 1.25, "r²SCAN+rVV10": 1.3, "range": "0.16 eV, 13% of their mean size"}}, "outward": {"rev-vdW-DF2_zero_point_change_to_the_top_eV": -0.01, "rev-vdW-DF2_prefactor_at_300_°C_per_s": "4.3e+12", "log10_rate_constant_per_s": {"rev-vdW-DF2": [10.2, 10.6, 10.9], "RPBE": [10.4, 10.8, 11.1], "BEEF-vdW": [10.1, 10.6, 10.9], "r²SCAN+rVV10": [9.9, 10.4, 10.8], "range": [0.5, 0.4, 0.3]}}, "top_in_rev-vdW-DF2": {"depth_Å": 3.46, "height_over_the_clean_face's_outermost_atoms_Å": -3.42, "nearest_neighbours_Å": {"Al": [2.27, 2.31, 2.36, 2.63], "Sc": [2.37, 2.41]}, "bader_charge_e": -2.02, "largest_move_of_a_film_atom_Å": 0.76, "strain_energy_of_the_film_without_its_guests_on_the_structures_mesh_eV": 2.09, "wavenumbers_cm-1": "278 373", "it_and_its_neighbours_Å": "S 0.00 0.00 -3.42; Al 1.58 -0.31 -1.82; Al 0.44 1.47 -5.14; Al -1.34 -1.67 -2.42; Sc -1.40 1.48 -2.22; Sc 0.49 -1.71 -5.04; Al -2.14 -0.13 -4.95"}, "minima_on_its_two_sides_in_rev-vdW-DF2": {"outer": {"is": "with one of the film's atoms moved by over 1.5 Å", "depth_Å": 2.06, "eV_against_the_top_on_the_structures_mesh": -1.68}, "inner": {"is": "deep", "depth_Å": 3.53, "eV_against_the_top_on_the_structures_mesh": -0.19}}}}, "doubts": ["Some of these results are doubtful; see the notes after them."], "notes_on_the_results": {"doubts": ["The shallow state isn't the lowest that was found. A structure with one of the film's atoms moved by over 1.5 Å lies 1.15 eV lower, in rev-vdW-DF2 on the structures' mesh, and such structures weren't sought for themselves.", "The deep state isn't the lowest that was found. A structure with one of the film's atoms moved by over 1.5 Å lies 1.53 eV lower, in rev-vdW-DF2 on the structures' mesh, and such structures weren't sought for themselves."]}, "run_times": ["rev-vdW-DF2 single points on a crystal at several volumes in VASP (4 atoms): 396 s on 16 vCPUs (AMD EPYC).", "RPBE single points on a crystal at several volumes in VASP (4 atoms): 30 s on 16 vCPUs (AMD EPYC).", "BEEF-vdW single points on a crystal at several volumes in VASP (4 atoms): 408 s on 16 vCPUs (AMD EPYC).", "r²SCAN+rVV10 single points on a crystal at several volumes in VASP (4 atoms): 170 s on 16 vCPUs (AMD EPYC).", "a search with the learned potential PET-MAD, 4 runs (72 to 73 atoms): 38 to 200 s each on 16 vCPUs (AMD EPYC).", "rev-vdW-DF2 relaxation of a slab in VASP, with the learned potential PET-MAD choosing the steps, 13 runs (72 to 73 atoms): 206 to 988 s each on 16 vCPUs (AMD EPYC, Intel Xeon).", "rev-vdW-DF2 single point on a slab in VASP, with Bader's charges by critic2, 8 runs (72 to 73 atoms): 451 to 795 s each on 16 vCPUs (AMD EPYC).", "RPBE, BEEF-vdW and r²SCAN+rVV10 single points on a slab in VASP, 5 runs (72 to 73 atoms): 3,068 to 4,795 s each on 16 vCPUs (AMD EPYC, Intel Xeon).", "rev-vdW-DF2 test for spin in VASP (72 atoms): 769 s on 16 vCPUs (AMD EPYC).", "rev-vdW-DF2 test for spin, force constants of a guest, and single point without it in VASP, 4 runs (73 atoms): 1,437 to 2,180 s each on 16 vCPUs (AMD EPYC, Intel Xeon).", "rev-vdW-DF2 band between two minima in VASP, with the learned potential PET-MAD choosing the steps, 2 runs (73 atoms): 3,123 to 8,398 s each on 32 vCPUs (Intel Xeon).", "rev-vdW-DF2 relaxation of a molecule, and its single points in four functionals, in VASP, 2 runs (2 to 3 atoms): 132 to 206 s each on 16 vCPUs (AMD EPYC)."]}